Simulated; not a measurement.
{"material": "amorphous Be₀.₅Lu₀.₅O₀.₇₆N₀.₃₃ on Si", "family": "amorphous insulators on silicon, germanium and other cubic channels", "design": {"channel": "Si", "host": "Be", "guest": "Lu", "share": 0.5, "nitrogen": 0.3}, "what": "one cell of amorphous Be₀.₅Lu₀.₅O₀.₇₆N₀.₃₃", "formula": "Be29Lu29N19O44", "method": "Quenched from the melt with the learned potential PET-MAD, which also gave the vibrations, and relaxed with its cell in r²SCAN (our DFT code). The gap with vibrations is from one snapshot, so its difference from the gap at rest is noisy. A gap is at Γ. It passes over one filled level for every 20 anions, and up to as many empty ones that are spread over fewer than ten atoms. The optical permittivity is from r²SCAN in VASP.", "check_against_measurements": {"summary": "This method failed its check, against internal photoemission from one group on 12 channels and photoemission from seven groups on silicon. Between channels, a change in the insulator's conduction edge over the channel's valence edge was 0.68 eV off (root mean square), where 0.5 was allowed and predicting no change gives 0.70. A change of insulator was 0.69 eV off for electrons, against 0.64, and 0.87 for holes, against 0.92. Without silica, both were about twice as far off as predicting no change. Against internal photoemission, the conduction edges of insulators other than silica lay 0.5 eV too low on silicon, on average, and 0.5 eV too high on germanium. Barriers for holes were 0.7 eV too high on average, and Al₂O₃'s and HfO₂'s on silicon 0.9 to 2.3 eV too high. Nine of the alloy channels weren't compared, SiGe among them. The channel's gap, which the barrier for electrons subtracts, is unchecked, as are the density, the permittivity and the bonds.", "properties": {}}, "caveats": ["By our own rule, a cell is partly crystallised if its cations' strongest Bragg peak is over half a perfect crystal's. Glassy ones have 0.15 to 0.4 of it, and some lie between.", "The hybrid's gaps of these glasses can miss those of real films by about 2 eV either way. Silica's is 9.9 eV against a measured 8.9 (Afanas'ev and Stesmans, 2000)."], "quench_ps": 14.7, "partly_crystallised": false, "density_g_cm3": 7.642, "optical_permittivity_zz": 4.179, "gap_ev": {"r2scan": 3.078, "hse06": 3.932, "dielectric_dependent_pbe0": 4.573, "dielectric_dependent_pbe0_with_vibrations": 4.31}, "cations": {"Be": {"anions_around": 3.379, "median_bond_angstrom": 1.639}, "Lu": {"anions_around": 6.379, "median_bond_angstrom": 2.285}}, "largest_force_left_ev_angstrom": 0.049, "structure_from_learned_potential": {"lattice_angstrom": [[11.134, 0.0, 0.0], [0.0, 11.134, 0.0], [0.0, 0.0, 11.134]], "sites_fractional": [["Lu", 0.6923, 0.6129, 0.6329], ["Be", 0.5351, 0.9449, 0.0769], ["Lu", 0.899, 0.519, 0.4015], ["Be", 0.1833, 0.4663, 0.3693], ["Lu", 0.2489, 0.863, 0.1335], ["O", 0.1659, 0.7802, 0.7582], ["O", 0.8128, 0.0835, 0.329], ["O", 0.9555, 0.6408, 0.8049], ["Lu", 0.2312, 0.1414, 0.0046], ["Be", 0.5172, 0.5565, 0.0923], ["N", 0.1695, 0.6731, 0.1073], ["Be", 0.4405, 0.2448, 0.8722], ["O", 0.5964, 0.8799, 0.9622], ["N", 0.0466, 0.1414, 0.9288], ["Lu", 0.0649, 0.6088, 0.6564], ["Be", 0.4152, 0.0919, 0.4883], ["O", 0.6659, 0.8537, 0.4295], ["Be", 0.9843, 0.1263, 0.062], ["N", 0.531, 0.0846, 0.4025], ["Lu", 0.1403, 0.2042, 0.295], ["N", 0.9938, 0.2065, 0.6598], ["N", 0.0754, 0.791, 0.5477], ["N", 0.1477, 0.0016, 0.6757], ["Lu", 0.8223, 0.5529, 0.9071], ["O", 0.5588, 0.7527, 0.596], ["N", 0.282, 0.578, 0.6357], ["Lu", 0.0717, 0.3154, 0.8469], ["O", 0.3829, 0.335, 0.5305], ["Lu", 0.8227, 0.2787, 0.2528], ["N", 0.9154, 0.8673, 0.8486], ["O", 0.8625, 0.5345, 0.5933], ["Lu", 0.31, 0.955, 0.7876], ["Be", 0.5401, 0.4165, 0.6954], ["O", 0.4895, 0.452, 0.1854], ["O", 0.7475, 0.2562, 0.0629], ["O", 0.3986, 0.7654, 0.7781], ["O", 0.1499, 0.3413, 0.4609], ["O", 0.2108, 0.048, 0.1827], ["Be", 0.1024, 0.3204, 0.5999], ["Lu", 0.3948, 0.0748, 0.2577], ["O", 0.8598, 0.3238, 0.4505], ["Lu", 0.0259, 0.4245, 0.1247], ["Lu", 0.6559, 0.9919, 0.2886], ["Be", 0.8111, 0.3164, 0.9519], ["Be", 0.2644, 0.6302, 0.0044], ["Lu", 0.8046, 0.8814, 0.005], ["Be", 0.6233, 0.9851, 0.8644], ["Be", 0.3689, 0.2516, 0.6517], ["Lu", 0.8987, 0.1317, 0.5005], ["O", 0.7232, 0.6256, 0.3777], ["O", 0.5114, 0.331, 0.9583], ["Lu", 0.2755, 0.6881, 0.4705], ["O", 0.6327, 0.3322, 0.3192], ["Be", 0.1062, 0.8632, 0.6703], ["O", 0.4599, 0.72, 0.3764], ["N", 0.4421, 0.8874, 0.1804], ["Be", 0.2667, 0.2582, 0.4925], ["Be", 0.5508, 0.7808, 0.4592], ["O", 0.869, 0.6926, 0.0319], ["O", 0.377, 0.1207, 0.8783], ["O", 0.2116, 0.6123, 0.873], ["O", 0.4377, 0.1287, 0.6215], ["Be", 0.1263, 0.6781, 0.2453], ["Be", 0.6082, 0.4225, 0.9], ["O", 0.5621, 0.6608, 0.1834], ["Be", 0.4849, 0.7625, 0.239], ["Be", 0.8569, 0.7561, 0.7726], ["N", 0.8661, 0.4715, 0.2171], ["O", 0.0428, 0.0628, 0.3953], ["O", 0.1258, 0.8205, 0.3024], ["Lu", 0.9473, 0.9432, 0.2727], ["Lu", 0.1862, 0.9658, 0.4846], ["O", 0.6482, 0.5333, 0.007], ["Lu", 0.5867, 0.2554, 0.4883], ["O", 0.5616, 0.9728, 0.74], ["Be", 0.4347, 0.7911, 0.645], ["Be", 0.9227, 0.8298, 0.5473], ["N", 0.5983, 0.0738, 0.1146], ["Lu", 0.0639, 0.7546, 0.9243], ["Lu", 0.8512, 0.3529, 0.65], ["Lu", 0.5356, 0.525, 0.3518], ["O", 0.7706, 0.8285, 0.2217], ["Be", 0.7002, 0.1276, 0.0201], ["O", 0.3316, 0.5138, 0.4041], ["Be", 0.7658, 0.7695, 0.3641], ["Be", 0.5609, 0.0993, 0.6776], ["O", 0.8818, 0.9672, 0.5856], ["Be", 0.3318, 0.4695, 0.54], ["N", 0.2313, 0.3486, 0.9505], ["Be", 0.1263, 0.14, 0.6656], ["O", 0.9321, 0.396, 0.9548], ["O", 0.5462, 0.5183, 0.7902], ["N", 0.7362, 0.3515, 0.8276], ["O", 0.7201, 0.6901, 0.8131], ["Be", 0.0431, 0.743, 0.4127], ["O", 0.1805, 0.4001, 0.2424], ["O", 0.2245, 0.9212, 0.9568], ["Lu", 0.5389, 0.6931, 0.8965], ["O", 0.8209, 0.7648, 0.6303], ["O", 0.903, 0.7874, 0.4031], ["O", 0.3434, 0.8558, 0.5619], ["N", 0.0942, 0.599, 0.3748], ["Lu", 0.7545, 0.6266, 0.1707], ["N", 0.4015, 0.5815, 0.0012], ["O", 0.2219, 0.2444, 0.6563], ["N", 0.7335, 0.0808, 0.8854], ["Be", 0.7147, 0.1983, 0.7902], ["O", 0.3684, 0.231, 0.1525], ["O", 0.4443, 0.32, 0.7477], ["Be", 0.2717, 0.6868, 0.7589], ["O", 0.9285, 0.9958, 0.0945], ["Lu", 0.9404, 0.0485, 0.7938], ["O", 0.0503, 0.4223, 0.6811], ["Lu", 0.561, 0.2765, 0.139], ["Lu", 0.6999, 0.9169, 0.611], ["Lu", 0.3415, 0.4735, 0.8379], ["Lu", 0.3177, 0.4131, 0.1137], ["N", 0.6919, 0.1668, 0.6414], ["O", 0.5985, 0.445, 0.5696], ["N", 0.9963, 0.2331, 0.1674], ["N", 0.2876, 0.1262, 0.424]]}, "structure_after_r2scan": {"lattice_angstrom": [[10.873, -0.103, 0.35], [-0.103, 11.147, -0.001], [0.35, -0.001, 11.316]], "sites_fractional": [["Lu", 0.6885, 0.612, 0.6344], ["Be", 0.5289, 0.9319, 0.0746], ["Lu", 0.8891, 0.5177, 0.4041], ["Be", 0.1838, 0.4715, 0.3683], ["Lu", 0.2419, 0.8401, 0.1287], ["O", 0.1592, 0.7824, 0.754], ["O", 0.8274, 0.0926, 0.3332], ["O", 0.9501, 0.6428, 0.7995], ["Lu", 0.206, 0.1197, 0.0103], ["Be", 0.5133, 0.5449, 0.0894], ["N", 0.1486, 0.6491, 0.1076], ["Be", 0.4037, 0.2492, 0.8868], ["O", 0.586, 0.8743, 0.9545], ["N", 0.0283, 0.1421, 0.9274], ["Lu", 0.0521, 0.6093, 0.6425], ["Be", 0.4375, 0.128, 0.4595], ["O", 0.6648, 0.8734, 0.4311], ["Be", 0.966, 0.1316, 0.0626], ["N", 0.5449, 0.1297, 0.3557], ["Lu", 0.1617, 0.2175, 0.2918], ["N", 0.0002, 0.2118, 0.6589], ["N", 0.0823, 0.8006, 0.541], ["N", 0.1504, 0.0062, 0.6801], ["Lu", 0.8157, 0.5467, 0.9052], ["O", 0.5601, 0.75, 0.5917], ["N", 0.2811, 0.5895, 0.6326], ["Lu", 0.0737, 0.3132, 0.8465], ["O", 0.3963, 0.3584, 0.5328], ["Lu", 0.8381, 0.2795, 0.2488], ["N", 0.9074, 0.8676, 0.8511], ["O", 0.8694, 0.5332, 0.5946], ["Lu", 0.3073, 0.9501, 0.79], ["Be", 0.5585, 0.4085, 0.7172], ["O", 0.476, 0.4399, 0.1861], ["O", 0.7454, 0.2495, 0.0745], ["O", 0.3934, 0.7644, 0.7774], ["O", 0.1555, 0.3457, 0.4622], ["O", 0.1891, 0.02, 0.188], ["Be", 0.1039, 0.3234, 0.6025], ["Lu", 0.3928, 0.0544, 0.2462], ["O", 0.8452, 0.3192, 0.4526], ["Lu", 0.0402, 0.4481, 0.1205], ["Lu", 0.6757, 0.9982, 0.2794], ["Be", 0.8188, 0.3114, 0.9626], ["Be", 0.2532, 0.6149, 0.0032], ["Lu", 0.7919, 0.8833, 0.0095], ["Be", 0.6119, 0.986, 0.8634], ["Be", 0.3876, 0.263, 0.6451], ["Lu", 0.9066, 0.1344, 0.5053], ["O", 0.7258, 0.6362, 0.3854], ["O", 0.5018, 0.3075, 0.9814], ["Lu", 0.2718, 0.6995, 0.469], ["O", 0.6409, 0.3661, 0.3213], ["Be", 0.1062, 0.8657, 0.6676], ["O", 0.4657, 0.7258, 0.3755], ["N", 0.4307, 0.868, 0.1739], ["Be", 0.2754, 0.2686, 0.4963], ["Be", 0.5563, 0.7831, 0.458], ["O", 0.8623, 0.6888, 0.027], ["O", 0.3601, 0.1109, 0.8818], ["O", 0.2059, 0.6131, 0.8742], ["O", 0.4688, 0.1507, 0.5918], ["Be", 0.1163, 0.6651, 0.25], ["Be", 0.617, 0.3841, 0.9407], ["O", 0.5571, 0.6475, 0.1814], ["Be", 0.4847, 0.7546, 0.2374], ["Be", 0.8517, 0.7543, 0.7738], ["N", 0.8769, 0.4752, 0.2199], ["O", 0.0592, 0.0694, 0.4027], ["O", 0.1262, 0.8056, 0.2927], ["Lu", 0.9841, 0.9638, 0.267], ["Lu", 0.203, 0.9801, 0.4952], ["O", 0.6423, 0.5115, 0.0102], ["Lu", 0.628, 0.267, 0.4863], ["O", 0.5512, 0.983, 0.7398], ["Be", 0.431, 0.7843, 0.6432], ["Be", 0.9275, 0.8396, 0.5451], ["N", 0.5882, 0.0592, 0.1139], ["Lu", 0.0541, 0.7525, 0.9218], ["Lu", 0.8436, 0.3521, 0.6567], ["Lu", 0.5198, 0.5241, 0.3414], ["O", 0.7647, 0.8197, 0.222], ["Be", 0.687, 0.1249, 0.0202], ["O", 0.3239, 0.523, 0.4037], ["Be", 0.7706, 0.7815, 0.3629], ["Be", 0.5689, 0.1088, 0.6734], ["O", 0.8866, 0.9708, 0.5923], ["Be", 0.3282, 0.4829, 0.539], ["N", 0.2483, 0.3291, 0.9265], ["Be", 0.1328, 0.145, 0.6669], ["O", 0.9361, 0.4011, 0.9628], ["O", 0.5307, 0.5359, 0.7658], ["N", 0.7371, 0.342, 0.8444], ["O", 0.7159, 0.6832, 0.8129], ["Be", 0.0423, 0.7517, 0.4094], ["O", 0.1877, 0.4095, 0.2392], ["O", 0.2067, 0.909, 0.9595], ["Lu", 0.5273, 0.6888, 0.8911], ["O", 0.8242, 0.7657, 0.6313], ["O", 0.9068, 0.8124, 0.4017], ["O", 0.35, 0.859, 0.5629], ["N", 0.0841, 0.5982, 0.3839], ["Lu", 0.7568, 0.6254, 0.1773], ["N", 0.3956, 0.5709, 0.9987], ["O", 0.235, 0.2461, 0.6463], ["N", 0.7262, 0.0782, 0.8878], ["Be", 0.7141, 0.1931, 0.7979], ["O", 0.3395, 0.2113, 0.1595], ["O", 0.4518, 0.3147, 0.7569], ["Be", 0.262, 0.6881, 0.7558], ["O", 0.9032, 0.0066, 0.1038], ["Lu", 0.9306, 0.0482, 0.7902], ["O", 0.0602, 0.4267, 0.6883], ["Lu", 0.5562, 0.2629, 0.1771], ["Lu", 0.7001, 0.9146, 0.6147], ["Lu", 0.3373, 0.4787, 0.815], ["Lu", 0.3241, 0.3922, 0.09], ["N", 0.7098, 0.1652, 0.6486], ["O", 0.6467, 0.4184, 0.6047], ["N", 0.0156, 0.231, 0.1628], ["N", 0.3007, 0.1391, 0.4183]]}, "run_times": ["r²SCAN and HSE06 on the channel's crystal in our DFT code (8 atoms): 26 s on 16 vCPUs (Intel Xeon).", "melt, quench and vibrations of the glass with PET-MAD, 6 runs (121 atoms): 2,492 to 4,053 s each on 4 vCPUs (AMD EPYC).", "r²SCAN relaxation of the glass in our DFT code, 6 runs (121 atoms): 238 to 1,007 s each on 16 vCPUs (AMD EPYC, Intel Xeon).", "levels of the glass in our DFT code, once with HSE06 and twice with dielectric-dependent PBE0, 6 runs (121 atoms): 530 to 794 s each on 16 vCPUs (AMD EPYC, Intel Xeon).", "melt and quench of the insulator on the channel with PET-MAD, 10 runs (240 atoms): 681 to 1,576 s each on 16 vCPUs (AMD EPYC, Intel Xeon).", "r²SCAN relaxation of the stack in our DFT code, 10 runs (240 atoms): 135 to 484 s each on 16 vCPUs (AMD EPYC, Intel Xeon)."]}